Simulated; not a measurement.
{"formula": "Cu2InAlSe4", "space_group": "I-42m", "property": "point defect", "of": {"defect": "Se vacancy"}, "method": {"name": "HSE06 supercell at one k-point, with the atoms held where r²SCAN left them after a search in PBEsol, and corrected for its size", "program": "VASP 6.6.1, with our DFT code for the band gap and the permittivities, and pydefect 0.10.1 for the correction", "known_error": "Seven anion vacancies' levels were 0.5 eV from measured ones on average."}, "notes": ["VASP then ran HSE06 on one of the defect's structures and on the perfect cell, with the atoms held. Those are the states that were stable in r²SCAN or might become so, and the hybrid hasn't tested any other charge. The valence-band top is the perfect cell's highest level, moved by r²SCAN's step from its k-point to the true top, and the gap of 1.2 eV is HSE06's by our DFT code.", "The remaining notes are on the crystal's structure and ground state.", "r²SCAN puts Cu's and Ag's filled d levels too high, so such a compound's gap is typically 0.6 to 1.1 eV too narrow, and can close."], "caution": "Some of these results are doubtful; see the notes after them.", "values": {"host_band_gap_eV": 1.18, "stable_charges": [0], "further_charges_may_be_stable": true, "transition_levels": []}, "structure": {"cell": {"a": 5.694, "c": 11.354}, "sites": [["Cu", "4d", 0, 0.5, 0.25], ["In", "2a", 0, 0, 0], ["Al", "2b", 0, 0, 0.5], ["Se", "8i", 0.2341, 0.2341, 0.3673]], "relaxed_in": "r²SCAN", "starting_structure": "a calculated one from the Alexandria database"}, "ground_state": {"method": "r²SCAN", "program": "our DFT code", "energy_above_hull_meV_per_atom": 5, "magnetic_order": "none"}, "notes_on_the_results": {"notes": ["Charges from +2 to 0 were calculated, in a supercell of 48 atoms whose images lie 10.6 Å apart. There, at one mean-value k-point, away from Γ, VASP relaxed six defect structures with PBEsol, and then, with r²SCAN, the best at each charge that the defect held. A relaxation stops, often at its first step in the second functional, once it is predicted to gain under 4 meV more in the first or 8 meV in the second, and that gain is counted. One that runs out of steps may have up to 50 meV left. The size correction (after Kumagai and Oba) uses a static permittivity of 9.9 to 10.8 by axis, from our DFT code's perturbation theory with r²SCAN. That functional gives this crystal a direct gap of only 0.43 eV, so the permittivity is a rough one, from a coarse k-mesh that avoids the points of high symmetry.", "The defect is neutral at every Fermi level, with no level found in the gap. No positive state was found to be stable in the gap. No negative state was found to be stable in the gap.", "Counting from the valence-band top, the study from r²SCAN's energies, in the same gap, has no level in the gap.", "At a charge of 0, its nearest Al (at first 2.41 Å away) moves about 0.15 Å inwards, its 2 nearest Cu (at first 2.42 Å away) move about 0.6 Å outwards, and its nearest In (at first 2.62 Å away) moves about 0.7 Å inwards.", "No run was made at a negative charge, since the search stops where PBEsol shows no level of the defect's own for more electrons, so such a state isn't ruled out.", "Another form of this crystal is 1 meV per atom lower, so this one may be unstable to a distortion that this supercell can't hold."]}, "run_times": {"this_property": ["Our DFT code, r²SCAN single point (8 atoms, 75 k-points): 9 s on 4 vCPUs (Intel Xeon).", "Our DFT code, HSE06 single point with band energies (8 atoms, 75 k-points, bands at 1 k-point): 45 s on 16 vCPUs (Intel Xeon).", "Our DFT code, r²SCAN single point with band energies (8 atoms, 5×5×5 k-mesh, bands at 4 k-points): 9 s on 4 vCPUs (Intel Xeon).", "Our DFT code, r²SCAN DFPT permittivity and Born charges with their ground state (8 atoms, 75 k-points): 17 min on 4 vCPUs (Intel Xeon).", "Our DFT code, r²SCAN DFPT Γ-point phonons with their ground state (8 atoms, 75 k-points): 16 min on 16 vCPUs (Intel Xeon).", "pydefect, finite-size charge corrections, 3 runs: 2 to 4 s each on 4 vCPUs, summing to 8 s.", "Its runs, timed or not, include those on the perfect crystal, and the semilocal search for the defect's structures."]}}